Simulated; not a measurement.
{"formula": "TbMnSi", "space_group": "P4/nmm", "property": "optical response and colour of a metal", "method": {"name": "r²SCAN", "program": "our DFT code", "known_error": "In our tests on 21 metals, its reflectance near 633 nm missed the measured one by 4 percentage points in the median, but by 19 to 28 in copper, TiN and AuAl₂, and in an earlier test by 38 in VN."}, "notes": ["The spectrum is that of independent particles, without local fields or spin–orbit coupling. The free electrons' damping isn't calculated, but taken as 0.1 eV. The transitions between bands are smeared by 0.1 eV, and their lifetimes, which would smooth peaks and dips, are left out.", "A reflectance is a flat surface's at normal incidence, and the colour is that of its mirror reflection in daylight. They and ε are means over polarisations. The film is free-standing and has that mean ε, and the sunlight is AM1.5G. The sphere is far smaller than the wavelength, and a value for a range is a mean over photon energy.", "These are the figures of the magnetic order that is given, and can change much with that order. The plasma energy and colour can be far off if the moments are false. The 4f electrons of Tb are held in the core, so every transition from or to them is missing.", "The lowest plasmon is taken as the first energy at which ε₁ rises through zero with an ε₂ under 2, or under 5 if that zero is sharp. The strongest peak of energy loss can lie far higher. Over 8 eV ε₁ often grazes zero, so the plasmon can be many eV wide, and another zero could have counted. Its energy hasn't been tested against measurement.", "The remaining notes are on the crystal's structure and ground state.", "Tb is calculated as trivalent, with its 4f electrons held in the core, so their moment and levels are left out. Its PAW file is pslibrary's, regenerated with an added f projector that was set by agreement with VASP.", "r²SCAN can give a metal moments that are too large, or that the real one lacks, and can choose the wrong order.", "r²SCAN's large moments on Mn made several metals' volumes over 5% too large in our tests."], "structure": {"origin_choice": 2, "cell": {"a": 4.027, "c": 7.17}, "sites": [["Tb", "2c", 0.25, 0.25, 0.3464], ["Mn", "2a", 0.75, 0.25, 0], ["Si", "2c", 0.25, 0.25, 0.7804]], "relaxed_in": "r²SCAN", "starting_structure": "a measured one from the Crystallography Open Database"}, "values": {"unscreened_plasma_energy_of_free_electrons_eV": 1.18, "least_unscreened_plasma_energy_over_polarisations_eV": 1.1, "polarisation_of_plasmon_and_onset": "along c", "lowest_plasmon_eV": 15.62, "interband_onset_eV": null, "reflectance_percent": {"450 nm": 46, "550 nm": 49, "633 nm": 50, "650 nm": 50}, "permittivity_at_633_nm": {"ε1": 5.1, "ε2": 20}, "interband_ε2": {"0.5 eV": 27, "0.75 eV": 24, "1 eV": 26, "1.25 eV": 23, "1.5 eV": 20, "2 eV": 20, "3 eV": 11, "5 eV": 9.0}, "colour_CIELAB": {"L*": 75, "a*": 1, "b*": 4, "C*": 4}, "sunlight_absorbed_by_an_opaque_piece_percent": 51, "daylight_through_a_10_nm_film_percent": 26, "width_of_hyperbolic_range_eV": 0.0, "absorption_of_a_small_sphere_in_water_um2_per_um3": {"400 to 700 nm": 15, "700 to 1350 nm": 4.4}, "mean_interband_ε2_from_800_to_2500_nm": 24}, "ground_state": {"method": "r²SCAN", "program": "our DFT code", "energy_above_hull_meV_per_atom": 0, "magnetic_order_without_4f_moments": "antiferromagnetic"}, "notes_on_the_results": {"notes": ["The free electrons' plasma energy is 1.18 eV (1.1 across c and 1.3 along c). The plasmon is given for light polarised along c, where the crystal conducts best. That polarisation's ε₁ first rises through zero at 0.13 eV, but with an ε₂ of 69 that is too damped to count as a plasmon. The lowest zero that is sharp, or has little loss, is the plasmon at 15.62 eV.", "For light polarised along c, the ε₂ of the transitions between bands is already over 1 at 0.3 eV, the lowest energy that is looked at, so no onset is given. A clear window, in which it stays under 1 just above the plasmon, is looked for only where the plasmon lies under 5 eV.", "At 633 nm, depending on the polarisation, it reflects 52% across c and 46% along c, a contrast of 6 points.", "The absorption of a small sphere of it in water has no strong, clear peak between 0.5 and 5 eV, but rises to 46 μm² per μm³ by 5 eV. The sphere's plasmon needs ε₁ near −3.5 and a small ε₂.", "From 5.04 eV to 5.38 eV, ε₁ is negative for one polarisation and positive for another, and that is the widest of several such stretches. But to count as hyperbolic it has to be larger in size than ε₂ in both, and no such range is 0.05 eV wide. Within that stretch it comes nearest at 5.12 eV, where ε is 1.8 + 9.1i across c and −0.32 + 8.4i along c."]}, "run_times": {"this_property": ["Our DFT code, r²SCAN single point with independent-particle optics (6 atoms, 784 k-points, 55 empty bands, spin-polarised): 28 min on 4 vCPUs (AMD EPYC)."]}}